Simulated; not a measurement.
{"material": "amorphous B₆₇N₃₃ at 2.157 g/cm³", "family": "covalent amorphous films", "design": {"base": "B", "second": "N", "second_percent": 33, "third": null, "third_percent": 0, "fourth": null, "fourth_percent": 0, "packing": 68}, "nominal_atomic_percent": {"B": 67.0, "N": 33.0}, "method": "One cell of this glass, which learned potentials quenched from the melt and DFT then relaxed. One cell's values scatter about the glass's. Springs hindered gas molecules from forming while it was hot, and where there is Si they also hinder any O from bonding to C or H. The density is an input. So fast a quench leaves far more dangling bonds than a real film has, and the composition may really crystallise or unmix. VASP then calculated the cells in r²SCAN+rVV10 at one k-point, without spin. A cell counts as relaxed if no force is over 0.15 eV/Å. A learned potential proposes how the ions follow a strain or a field, and directions in which it slides are pinned. That can leave one cell's modulus a fifth too high. The moduli are Voigt's averages, an upper bound. Neighbours are counted within 0.4 Å of the sum of their covalent radii but not across four-membered rings, and their means are over the atoms other than hydrogen. The mean bond length averages each kind of bond's median, and leaves out bonds to hydrogen. The formation energy is from the elements' crystals and molecules, whose runs had their own cutoff and k-meshes, with no correction. The electrons' responses are plain r²SCAN's. The spectrum is of independent electrons on a finer mesh, with the empty bands raised by HSE06's shift. The index is at 633 nm, from ε∞ in a finite field, with that spectrum's dispersion. A defect's absorption can pull a cell's index below √ε∞.", "check_against_measurements": {"summary": "Against measurements on deposited films, at their measured densities, this method's mean error, and its root-mean-square error in a change, were: Young's modulus 15% high and 31% (9 cases, and 4 with no value); index 31% high and 76% (10 cases, and 7 with no value); dielectric constant κ 4% low and 23% (13 cases, and 1 with no value). Over amorphous materials of all sorts, they were 1% high and 2% for 50 bond lengths, and 1% high and 13% for 53 coordination numbers. The index did no better than predicting no change. No formation energy or thermal conductivity was compared.", "properties": {"Young's modulus": {"bar": "missed, with an error in a change of 31%, against a bar of 22% and 143% for predicting no change", "least_change_taken_as_resolved": "37%"}, "dielectric constant κ": {"bar": "missed, with an error in a change of 23%, against a bar of 15% and 40% for predicting no change", "least_change_taken_as_resolved": "27%"}, "mean bond length": {"bar": "missed, with an error in a change of 2.7% among films, against a bar of 2% and 22% for predicting no change", "least_change_taken_as_resolved": "4%"}, "mean coordination number": {"bar": "missed, with an error in a change of 13% (15% among films), against a bar of 10% and 69% for predicting no change", "least_change_taken_as_resolved": "17%"}}, "failed": {"refractive index": "an error in a change of 76%, against a bar of 3.5% and 18% for predicting no change"}}, "atoms_in_the_cell": {"B": 67, "N": 33}, "density_g_per_cm3": 2.157, "youngs_modulus_gpa": 229.391, "mean_coordination": 3.98, "mean_bond_length_angstrom": 1.631, "formation_energy_ev_per_atom": -0.466, "pressure_gpa": -5.012, "bulk_modulus_gpa": 146.378, "shear_modulus_gpa": 92.585, "hse06_gap_between_levels_at_gamma_ev": 0.737, "failures": ["It gave no response to a field. Its ε∞ was very uneven or far too large, as a level in the gap can make it, and is left out."], "structure_from_the_learned_potential": {"cubic_cell_side_angstrom": 9.703, "positions_angstrom": {"B": [[7.346, 5.662, 0.058], [8.863, 9.674, 7.382], [8.147, 8.573, 1.047], [2.565, 0.068, 2.685], [5.813, 4.158, 7.922], [5.884, 8.041, 1.942], [0.92, 6.171, 9.553], [4.324, 5.965, 8.904], [3.914, 4.931, 5.331], [0.005, 7.315, 5.42], [3.531, 0.936, 0.472], [0.787, 4.667, 7.899], [7.339, 4.372, 8.755], [2.411, 9.653, 5.145], [4.418, 7.784, 9.503], [7.372, 0.228, 8.359], [6.8, 1.753, 7.754], [6.91, 8.672, 9.492], [0.391, 9.027, 8.578], [9.046, 6.232, 0.44], [7.933, 7.702, 3.559], [0.147, 3.293, 5.258], [3.801, 2.719, 2.254], [8.353, 8.297, 8.117], [7.78, 0.46, 0.444], [9.542, 7.921, 9.679], [1.744, 3.979, 3.298], [8.047, 2.838, 6.883], [6.278, 2.835, 9.065], [4.661, 9.139, 3.642], [6.977, 0.371, 2.81], [7.735, 5.882, 5.058], [7.82, 1.803, 4.733], [1.533, 7.181, 6.177], [5.254, 5.337, 1.637], [2.856, 4.911, 1.235], [0.75, 5.682, 2.239], [9.486, 9.631, 0.581], [4.49, 4.2, 3.926], [5.447, 5.94, 6.391], [1.506, 7.767, 8.803], [0.949, 5.82, 4.92], [8.794, 1.221, 8.972], [6.428, 2.869, 6.367], [0.112, 4.723, 6.172], [3.43, 0.822, 7.529], [1.756, 5.399, 6.463], [1.042, 1.558, 3.884], [0.51, 0.833, 7.924], [2.919, 3.349, 7.176], [1.142, 0.374, 1.414], [2.943, 8.753, 9.528], [8.758, 4.136, 7.781], [2.769, 8.177, 6.81], [7.69, 5.824, 2.415], [8.082, 2.743, 8.628], [7.291, 4.463, 6.993], [4.876, 6.535, 3.844], [1.685, 6.322, 7.947], [1.146, 2.205, 8.183], [9.205, 9.593, 4.377], [9.676, 0.953, 6.213], [5.259, 2.573, 7.566], [3.236, 7.369, 8.383], [5.846, 1.957, 0.823], [5.486, 1.882, 4.029], [7.931, 7.243, 9.311]], "N": [[6.87, 1.141, 1.451], [6.664, 5.631, 1.396], [4.989, 7.8, 3.106], [9.153, 5.928, 5.497], [2.625, 9.556, 1.184], [5.618, 0.478, 3.575], [2.96, 4.493, 6.316], [1.028, 2.95, 4.152], [9.049, 5.871, 1.87], [7.326, 8.472, 2.377], [4.887, 5.28, 3.075], [7.403, 6.374, 3.747], [5.055, 5.462, 7.783], [8.884, 2.229, 5.755], [4.522, 2.793, 3.497], [2.995, 9.566, 6.492], [0.846, 0.507, 4.974], [8.182, 0.786, 3.794], [1.465, 0.996, 2.655], [1.638, 5.678, 1.077], [2.702, 3.751, 2.185], [3.834, 2.222, 7.284], [1.293, 5.343, 3.565], [4.318, 1.898, 1.168], [1.696, 3.424, 8.061], [6.833, 5.568, 6.088], [9.008, 8.188, 4.404], [4.189, 5.287, 0.608], [5.584, 8.221, 0.516], [3.473, 0.335, 8.879], [6.528, 2.386, 4.931], [4.515, 6.313, 5.307], [3.177, 9.416, 3.936]]}}, "structure_relaxed_by_dft": {"cubic_cell_side_angstrom": 9.703, "positions_angstrom": {"B": [[7.247, 5.729, 0.026], [8.88, 9.69, 7.412], [8.134, 8.576, 1.026], [2.568, 0.087, 2.701], [5.792, 4.173, 7.928], [5.892, 8.024, 1.977], [0.908, 6.118, 9.541], [4.236, 5.946, 8.897], [3.879, 4.92, 5.306], [9.684, 7.309, 5.442], [3.531, 0.959, 0.468], [0.806, 4.673, 7.912], [7.324, 4.382, 8.757], [2.419, 9.66, 5.159], [4.42, 7.87, 9.526], [7.343, 0.206, 8.331], [6.778, 1.745, 7.719], [6.867, 8.682, 9.495], [0.406, 9.011, 8.585], [9.05, 6.222, 0.399], [7.94, 7.688, 3.553], [0.21, 3.29, 5.305], [3.817, 2.715, 2.271], [8.464, 8.247, 8.065], [7.78, 0.467, 0.439], [9.527, 7.937, 9.673], [1.776, 3.975, 3.335], [8.052, 2.839, 6.874], [6.266, 2.84, 9.048], [4.675, 9.147, 3.662], [7.0, 0.365, 2.798], [7.721, 5.875, 5.056], [7.884, 1.807, 4.705], [1.558, 7.141, 6.212], [5.221, 5.348, 1.622], [2.847, 4.895, 1.247], [0.703, 5.647, 2.222], [9.493, 9.615, 0.593], [4.478, 4.202, 3.906], [5.435, 5.962, 6.402], [1.526, 7.772, 8.836], [0.918, 5.803, 4.917], [8.776, 1.215, 8.953], [6.447, 2.842, 6.332], [0.102, 4.729, 6.221], [3.433, 0.83, 7.516], [1.762, 5.397, 6.493], [1.062, 1.564, 3.905], [0.546, 0.808, 7.954], [2.908, 3.336, 7.148], [1.143, 0.379, 1.426], [2.925, 8.785, 9.521], [8.74, 4.158, 7.777], [2.791, 8.16, 6.846], [7.655, 5.818, 2.376], [8.09, 2.746, 8.621], [7.292, 4.491, 6.99], [4.864, 6.531, 3.843], [1.702, 6.334, 7.963], [1.107, 2.212, 8.211], [9.232, 9.581, 4.355], [0.02, 0.959, 6.238], [5.257, 2.589, 7.516], [3.241, 7.369, 8.428], [5.852, 1.956, 0.791], [5.53, 1.88, 4.006], [7.933, 7.257, 9.293]], "N": [[6.874, 1.144, 1.447], [6.616, 5.67, 1.372], [4.992, 7.805, 3.139], [9.142, 5.914, 5.492], [2.614, 9.57, 1.193], [5.648, 0.47, 3.575], [2.948, 4.487, 6.302], [1.1, 2.95, 4.212], [9.007, 5.828, 1.823], [7.342, 8.456, 2.373], [4.874, 5.29, 3.064], [7.431, 6.355, 3.73], [5.025, 5.472, 7.795], [8.93, 2.232, 5.768], [4.567, 2.791, 3.491], [2.991, 9.551, 6.502], [0.858, 0.5, 4.981], [8.242, 0.788, 3.764], [1.46, 1.004, 2.665], [1.619, 5.637, 1.087], [2.706, 3.738, 2.211], [3.825, 2.219, 7.236], [1.239, 5.331, 3.568], [4.314, 1.904, 1.169], [1.687, 3.42, 8.05], [6.826, 5.602, 6.105], [8.997, 8.177, 4.424], [4.153, 5.274, 0.604], [5.571, 8.25, 0.568], [3.432, 0.369, 8.878], [6.593, 2.385, 4.89], [4.516, 6.288, 5.309], [3.189, 9.441, 3.949]]}}, "run_times": ["melt and quenches on learned NEPs in LAMMPS, and an anneal on PET-MAD-S 1.6, 6 runs (100 atoms): 5,271 to 5,861 s each on 4 vCPUs (AMD EPYC).", "r²SCAN+rVV10 relaxation in VASP, 5 runs (100 atoms): 423 to 966 s each on 16 vCPUs (AMD EPYC).", "r²SCAN response to a field in VASP, 4 runs (100 atoms): 633 to 1,695 s each on 16 vCPUs (AMD EPYC, Intel Xeon).", "r²SCAN response to a field in VASP (again, by damped steps, as the Born charges had missed their sum rule), with no result: 4,628 s on 16 vCPUs (AMD EPYC).", "r²SCAN+rVV10 force constants in VASP, 4 runs (100 atoms): 361 to 597 s each on 16 vCPUs (AMD EPYC, Intel Xeon).", "r²SCAN+rVV10 elastic constants in VASP, 5 runs (100 atoms): 625 to 1,078 s each on 16 vCPUs (AMD EPYC, Intel Xeon).", "HSE06 levels in VASP, 4 runs (100 atoms): 50 to 71 s each on 16 vCPUs (AMD EPYC).", "r²SCAN optical spectrum in VASP, 4 runs (100 atoms): 267 to 278 s each on 16 vCPUs (AMD EPYC).", "r²SCAN response to a field in VASP (again, by damped steps, as the Born charges had missed their sum rule) (100 atoms): 2,973 s on 16 vCPUs (AMD EPYC)."]}